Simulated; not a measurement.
{"step": "Ru(dmpd)* + O* → Ru(CH3C(CH)CHC(CH2)CH3)* + OH*", "abbreviations": {"dmpd": "2,4-dimethylpentadienyl, C7H11"}, "face": "Ru(10-15)", "about": "Part of a network of reactions for the thermal atomic layer deposition of Ru on itself. The slab was cut from the crystal at rev-vdW-DF2's lattice (a = 2.711, c = 4.276 Å), and is 7.2 Å thick, with its lowest 50% of atoms held. It has narrow (0001) terraces, between steps of both close-packed sorts. In rev-vdW-DF2's tests of this slab with Cl, CO and an adatom, a finer k-mesh than the energies' moved an energy of adsorption by up to 0.01 eV (0.6%), a wider cell (where the site was the same) by 0.01 eV (0.6%), and more held layers by 0.13 eV (7.0%), where the percentages are of those energies' mean size.", "method": "Plane-wave PAW DFT in our DFT code. rev-vdW-DF2 made the structures and vibrations, from starts that learned potentials proposed, and r²SCAN+rVV10, optB88-vdW and RPBE are single points on those structures. optB88-vdW is close kin to rev-vdW-DF2, so their agreement shows little, and RPBE has no dispersion, so it binds large fragments too weakly. A star marks what is adsorbed. Each fragment is alone in its cell on a clean face, where a film that grows is crowded and rough. Energies are electronic, with no zero-point energy unless they say so. The slab is Ru80, with its lowest 40 atoms held, in a cell of 1.35 nm² by 25 Å, with a dipole correction. Its k-mesh is 2×2 shifted for structures and 3×3 for energies, which are extrapolated from a Gaussian smearing of 0.2 eV. Each energy had a search for lower electronic states. rev-vdW-DF2's also tested for a magnet, and the other methods have spin only where it found one. Wavenumbers are with the slab held still, so by the reduced mass the stretch of a bond to one of its atoms is too low, by up to about half where that atom is much the lighter. Reactants and products are each at their lowest found, and apart, from runs that aren't among those timed here. Atoms count as bonded within 1.22 times the sum of their covalent radii plus 0.1 Å, and hollows of different stacking aren't told apart.", "search": "The learned potential PET-MAD began 18 scans and 40 guesses with the bonds half made, and refined the lowest, which it also tried at 24 other places. Another learned potential climbed from 32 copies of the lowest tops. DFT tried 3 of the lowest paths, and a lower one may exist. Moves between sites and conformers are taken to be faster than the step. One calculator jumped between all these structures, which is the likely cause of any warning on its trajectory's energy.", "known_errors": ["Against 15 barriers of small molecules on Ru, Rh, Ir and NiAl, derived from measurements (three are those of functionals that match molecular beams, one of them RPBE), the mean absolute error was 0.41 eV (46% of the mean size) in rev-vdW-DF2, 0.50 (55%) in r²SCAN+rVV10, 0.35 (39%) in optB88-vdW and 0.16 (18%) in RPBE. On average rev-vdW-DF2 put the 7 from the gas 0.56 eV (77%) too low, the 5 splittings on the surface 0.29 eV (31%) too low and the 3 recombinations 0.28 eV (22%) too high. In rev-vdW-DF2, 29 differences between them of over 0.2 eV (0.87 on average) were 58% off, and 86% had the right sign. So rev-vdW-DF2 missed our pass mark (0.2 eV and 25%, with differences under 50% off and 85% right in sign). RPBE met it. Trends between faces are barely tested. No measured case had a halogen, a precursor or a large ligand, or was on Mo or a silicide.", "In all 26 whole reactions that were checked against tabulated enthalpies (of metal halides, carbonyls and RuO₄), all four methods put the way from the gaseous precursor to the film too far uphill, by a mean 1.6 to 1.9 eV a molecule (47% to 57% of the mean size). Their spread doesn't show this error, and how it's shared among the steps is unknown.", "A random 162 steps were searched again on PET-MAD alone, about three times as hard and from another seed. In rev-vdW-DF2 its top was over 0.1 eV lower (about 14% of a typical barrier) in 24, and that much higher in 11. Only 10 of the lower ones were converged saddles that lead to the products, and those were at most 0.5 eV lower.", "As a test of the program alone, VASP made r²SCAN+rVV10 single points on the same structures for 1099 steps of smaller fragments without spin. Its barriers differed from our DFT code's by a mean 0.004 eV (0.6% of their mean size), and by at most 0.03."], "outcome": "The top is a saddle that was converged on DFT's forces, with a negative curvature along its mode. DFT relaxations from its two sides gave the structures before and after it. Those could stop at 0.05 eV/Å, so either may be a shelf and no true minimum.", "top_above_the_reactants_eV": {"rev-vdW-DF2": 1.71, "r²SCAN+rVV10": 1.73, "optB88-vdW": 1.82, "RPBE": 1.92, "range": "0.21 eV, 12% of their mean size (0.11 eV without RPBE)"}, "reaction_energy_eV": {"rev-vdW-DF2": -0.08, "r²SCAN+rVV10": -0.17, "optB88-vdW": 0.02, "RPBE": -0.05, "range": "0.19 eV, of values near zero (0.19 eV without RPBE)", "signs": "too near zero to tell"}, "rates": {"about": "By transition-state theory, at kT/h over the highest in free energy of the top and the two sides, with no tunnelling, diffusion or count of equivalent paths. Where two fragments meet, a constant is per site, and is to be multiplied by both coverages. The adsorbate's atoms vibrate harmonically on a rigid slab, with imaginary modes and those under 50 cm⁻¹ raised to that, which understates the entropy of what is loosely bound.", "°C": [200, 300, 400], "forward": {"rev-vdW-DF2_zero_point_change_to_the_top_eV": -0.18, "rev-vdW-DF2_prefactor_over_the_top_at_300_°C_per_s": "4.4e+12", "log10_rate_constant_per_s": {"rev-vdW-DF2": [-3.7, -0.8, 1.2], "r²SCAN+rVV10": [-3.9, -1.0, 1.1], "optB88-vdW": [-4.8, -1.7, 0.4], "RPBE": [-6.0, -2.7, -0.3], "range": [2.3, 1.9, 1.5], "range_without_RPBE": [1.1, 0.9, 0.8]}}, "backward": {"rev-vdW-DF2_zero_point_change_to_the_top_eV": -0.16, "rev-vdW-DF2_prefactor_over_the_top_at_300_°C_per_s": "3.5e+12", "log10_rate_constant_per_s": {"rev-vdW-DF2": [-4.9, -1.8, 0.4], "r²SCAN+rVV10": [-6.0, -2.8, -0.5], "optB88-vdW": [-4.9, -1.9, 0.3], "RPBE": [-6.8, -3.4, -1.0], "range": [1.9, 1.6, 1.4], "range_without_RPBE": [1.1, 1.0, 0.9]}}}, "in_rev-vdW-DF2": {"apart": {"Ru(dmpd)*": "Ru to 5 Ru; C to 1 Ru (×3); C to 2 Ru", "O*": "O to 2 Ru", "Ru(CH3C(CH)CHC(CH2)CH3)*": "Ru to 5 Ru; C to 2 Ru (×2); C to 1 Ru (×3)", "OH*": "O to 2 Ru"}, "along_the_path": {"before": {"eV_against_the_top_on_the_structures_mesh": -1.47, "parting_C2–H4_Å": 1.09, "forming_H4–O20_Å": 2.73, "bonded": "Ru to 5 Ru; C to 1 Ru; C to 2 Ru; O to 2 Ru"}, "top": {"eV_against_the_top_on_the_structures_mesh": 0.0, "parting_C2–H4_Å": 1.47, "forming_H4–O20_Å": 1.19, "bonded": "Ru to 5 Ru; C to 1 Ru (×2); C to 2 Ru; O to 2 Ru"}, "after": {"eV_against_the_top_on_the_structures_mesh": -0.31, "parting_C2–H4_Å": 2.37, "forming_H4–O20_Å": 0.98, "bonded": "Ru to 5 Ru; C to 1 Ru (×2); C to 2 Ru; O to 2 Ru"}}, "at_the_top": {"bonds_to_the_slab_Å": {"Ru1–Ru(s)": [2.47, 2.51, 2.58, 2.6, 2.63], "C2–Ru(s)": [2.38], "C12–Ru(s)": [2.36], "C13–Ru(s)": [2.32, 2.35], "O20–Ru(s)": [2.01, 2.03]}, "own_bonds_Å": {"Ru1–C2": 2.1, "Ru1–C5": 2.16, "C2–C5": 1.46, "C5–C6": 1.5, "Ru1–C10": 2.15, "C5–C10": 1.46, "C10–C12": 1.46, "C12–C13": 1.45, "C12–C16": 1.51, "H4–O20": 1.19}, "bader_charge_e": -0.93, "bader_charges_e": {"Ru1": 0.25, "C2": -0.43, "C5": -0.06, "C6": -0.0, "C10": -0.14, "C12": -0.06, "C13": -0.25, "C16": 0.03, "O20": -0.95}, "work_function_eV": {"clean": 4.87, "with_it": 4.37}, "d_band_centre_of_the_bonded_atoms_when_clean_eV": -1.41, "largest_move_of_a_slab_atom_Å": 0.16, "wavenumbers_cm-1": "1379i 67 89 99 136 146 168 176 214 220 232 249 292 298 311 322 377 396 438 481 503 548 567 609 678 682 743 799 827 873 953 960 974 989 1006 1033 1130 1171 1221 1249 1292 1294 1320 1351 1361 1391 1404 1424 1429 1431 2717 2912 2915 2919 2959 2984 2996 3007 3020 3025", "structure_Å": "Ru1 0.00 0.00 0.51; C2 -1.72 -0.21 1.70; H3 -1.47 -1.20 2.14; H4 -3.18 -0.27 1.67; C5 -0.99 0.95 2.18; C6 -1.64 2.31 2.20; H7 -1.50 2.89 1.26; H8 -2.72 2.20 2.36; H9 -1.23 2.93 3.01; C10 0.41 0.71 2.50; H11 0.64 -0.20 3.06; C12 1.55 1.60 2.29; C13 1.48 2.96 1.80; H14 2.28 3.61 2.20; H15 0.49 3.43 1.80; C16 2.83 1.18 2.98; H17 3.70 1.71 2.58; H18 3.01 0.10 2.88; H19 2.75 1.42 4.06; O20 -4.35 -0.42 1.51; Ru(s) 0.06 -1.45 -1.54; Ru(s) -0.24 1.42 -1.50; Ru(s) -2.31 -0.23 -0.61; Ru(s) 2.26 -1.12 -0.13; Ru(s) 1.98 1.64 -0.03; Ru(s) 1.76 4.30 -0.11; Ru(s) -4.30 -1.85 0.07; Ru(s) -4.61 0.94 0.05"}}, "run_times": ["a search for a fragment's poses with the learned potential PET-MAD (99 atoms): 1,167 s on 16 vCPUs (Intel Xeon).", "a search for a step's saddles with the learned potential PET-MAD (100 atoms): 2,346 s on 16 vCPUs (AMD EPYC).", "rev-vdW-DF2 search for a saddle and its ends in our DFT code, with the learned potential PET-MAD choosing the steps, 2 runs (100 atoms): 841 to 2,441 s each on 16 vCPUs (AMD EPYC, Intel Xeon).", "rev-vdW-DF2 relaxation of a slab in our DFT code (80 atoms): 45 s on 16 vCPUs (AMD EPYC).", "rev-vdW-DF2 single point on a slab in our DFT code, with a search for lower electronic states, 3 runs (80 to 100 atoms): 31 to 607 s each on 16 vCPUs (AMD EPYC, Intel Xeon).", "r²SCAN+rVV10 single point on a slab in our DFT code, with a search for lower electronic states, 2 runs (80 to 100 atoms): 170 to 258 s each on 16 vCPUs (AMD EPYC).", "optB88-vdW single point on a slab in our DFT code, with a search for lower electronic states, 2 runs (80 to 100 atoms): 45 to 176 s each on 16 vCPUs (AMD EPYC, Intel Xeon).", "RPBE single point on a slab in our DFT code, with a search for lower electronic states, 2 runs (80 to 100 atoms): 39 to 157 s each on 16 vCPUs (AMD EPYC, Intel Xeon).", "searches for saddles and their ends with a learned potential, and not DFT (100 atoms): 38 s on one shared H100.", "rev-vdW-DF2 force constants of an adsorbate by finite differences in our DFT code, 4 runs (100 atoms): 640 to 2,157 s each on 16 vCPUs (AMD EPYC, Intel Xeon)."]}